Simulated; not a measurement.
{"formula": "Ba2TiGe2O8", "space_group": "P4bm", "property": "dielectric response", "method": {"name": "r²SCAN perturbation theory, at 0 K", "program": "dft", "known_error": "In our tests against measurements, in r²SCAN, electronic permittivities under 5, in transition metals' compounds, were typically 10% off (4 crystals), and static ones from 20 to 40 were 16% off (20, mostly measured at room temperature)."}, "notes": ["The indices and the reflectance, at normal incidence, hold well below the gap and above the vibrations, and the polarisability is by Clausius and Mossotti's relation. A single permittivity is a mean over directions, and the single index and the reflectance follow from the mean electronic permittivity. The principal indices are listed lowest first, and the birefringence is their spread.", "Tensors have x along a and y in the plane of a and b, and a Born tensor is that of the atom at its site's listed position, with a row for each direction of the field. An element's sites are numbered in the structure's order.", "The listed frequencies are harmonic, at Γ and transverse, with each degenerate set given once. Stability away from Γ wasn't calculated.", "The static permittivity is for a cell that keeps its shape, so it leaves out any part from a piezoelectric strain.", "The remaining notes are on the crystal's structure and ground state.", "A measured crystal that otherwise matches it is reported with a distortion to a lower symmetry, which the calculated one lacks.", "In a wide-gap oxide of Ti, V, Nb, Ta, Mo or W, the gap in r²SCAN is typically 0 to 15% below the measured edge of absorption, by our tests."], "caution": "Some of these results are doubtful; see the notes after them.", "structure": {"cell": {"a": 8.762, "c": 5.365}, "sites": [["Ba", "4c", 0.172, 0.672, 0], ["Ti", "2a", 0, 0, 0.4425], ["Ge", "4c", 0.3681, 0.8681, 0.4784], ["O", "2a", 0, 0, 0.7568], ["O", "2b", 0.5, 0, 0.3414], ["O", "4c", 0.3729, 0.8729, 0.7972], ["O", "8d", 0.0806, 0.1985, 0.3296]], "relaxed_in": "r²SCAN", "starting_structure": "a measured one from the Crystallography Open Database"}, "values": {"static_permittivity": 21.2, "electronic_permittivity": 3.28, "ionic_permittivity": 18.0, "refractive_index": 1.81, "principal_refractive_indices": [1.788, 1.822, 1.822], "birefringence": 0.034, "reflectance_below_the_gap": 0.083, "electronic_polarisability_Å3_per_formula_unit": 21.2, "static_permittivity_tensor": [[27.7, 0, 0], [0, 27.7, 0], [0, 0, 8.42]], "electronic_permittivity_tensor": [[3.32, 0, 0], [0, 3.32, 0], [0, 0, 3.2]], "born_charges_e": [{"site": "Ba", "mean": 2.73, "tensor": [[2.73, 0.24, 0.04], [0.24, 2.73, 0.04], [0.05, 0.05, 2.74]]}, {"site": "Ti", "mean": 3.98, "tensor": [[4.55, -0.01, 0], [0.01, 4.55, 0], [0, 0, 2.83]]}, {"site": "Ge", "mean": 3.2, "tensor": [[3.36, -0.12, 0.06], [-0.12, 3.36, 0.06], [0.03, 0.03, 2.9]]}, {"site": "O1", "mean": -1.53, "tensor": [[-1.05, 0, 0], [0, -1.05, 0], [0, 0, -2.51]]}, {"site": "O2", "mean": -2.11, "tensor": [[-2.34, -0.79, 0], [-0.79, -2.34, 0], [0, 0, -1.66]]}, {"site": "O3", "mean": -1.81, "tensor": [[-1.67, -0.11, 0], [-0.11, -1.67, 0], [-0.01, -0.01, -2.09]]}, {"site": "O4", "mean": -2.15, "tensor": [[-1.83, -0.64, 0.15], [-0.66, -3.18, 0.06], [0.13, 0.07, -1.44]]}], "infrared_active_frequencies_cm-1": [35, 71, 91, 96, 108, 118, 132, 152, 170, 171, 183, 197, 226, 238, 253, 292, 307, 350, 363, 376, 442, 468, 480, 509, 741, 743, 787, 795, 857, 879, 900], "permittivity_that_each_adds": [11.9, 0.32, 0.09, 0.01, 0.6, 1.24, 0.09, 0.01, 0.0, 0.09, 0.01, 0.06, 0.13, 0.01, 0.02, 1.59, 0.8, 0.01, 0.0, 0.13, 0.11, 0.05, 0.01, 0.15, 0.19, 0.27, 0.01, 0.06, 0.03, 0.0, 0.05], "other_optical_frequencies_cm-1": [34, 50, 75, 89, 112, 133, 137, 137, 196, 216, 277, 313, 340, 342, 358, 381, 448, 458, 506, 710, 790, 813, 840, 900], "highest_polar_longitudinal_frequency_cm-1": 935}, "ground_state": {"method": "r²SCAN", "program": "dft", "energy_above_hull_meV_per_atom": 9, "magnetic_order": "none"}, "notes_on_the_results": {"notes": ["Of the 18.0 that the ions add to the mean permittivity, 11.9 comes from the vibration at 35 cm⁻¹ (kinetic energy 59% Ba, 27% O and 10% Ge) and 1.59 from that at 292 cm⁻¹ (77% O and 16% Ge). The polar vibrations' mean frequency, weighted by what each adds and taken over inverse squares, is 42 cm⁻¹.", "The lowest optical vibration's kinetic energy is 100% Ba, and the highest one's 86% O and 10% Ti.", "The stiffness against its softest strain is too small, or too uncertain, to tell whether the structure is mechanically stable.", "The remaining notes are on the crystal's structure and ground state.", "The crystal's relaxation began in space group Cmm2 with 26 atoms in the primitive cell, and ended within 0.03 Å of the higher symmetry of space group P4bm."]}, "run_times": {"this_property": ["r²SCAN DFPT Γ-point phonons, permittivity and Born charges with their ground state (26 atoms, 24 k-points): 15 min on 16 vCPUs (Intel Xeon)."]}}